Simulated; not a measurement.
{"formula": "Ti2AlC", "space_group": "P6_3/mmc", "property": "dilute substitutional solute", "of": {"solute": "B", "on_the_site_of": "C"}, "method": {"name": "r²SCAN supercell, relaxed in a fixed cell and corrected for its strain", "program": "dft", "known_error": "In pure non-magnetic metals, plain r²SCAN missed 22 measured heats of solution by 0.13 eV on average and up to 0.5, 32 changes of volume by 0.6 Å³ and up to 3.8, with transition metals' the worst, and 18 bindings with a vacancy by 0.07 eV and up to 0.2, and all three heats at saturation were 0.3 to 0.7 eV too high; no compound was checked."}, "notes": ["One atom of B took the place of one of C in a supercell of 96 atoms that repeats every 10.6 Å, and the atoms were relaxed in the fixed cell.", "No site between the atoms was calculated. Each relaxation kept its starting symmetry, so a lower form with less would have been missed. Zero-point motion and the entropy of vibrations are left out.", "In a compound the vacancy that binds most strongly may be a rare one, and the commonest may bind much less, or be repelled."], "values": {"replaces": "C", "heat_of_solution_from_its_element_eV": -0.63, "chemical_potential_of_the_replaced_atom_for_that_heat_from_its_element_eV": -2.12, "heat_of_solution_at_saturation_eV": 0.99, "change_of_volume_Å3_per_solute_atom": 2.4, "strongest_binding_with_a_neighbouring_vacancy_eV": 0.1, "that_vacancy_is_of": "C"}, "structure": {"cell": {"a": 3.055, "c": 13.717}, "sites": [["Ti", "4f", "1/3", "2/3", 0.5834], ["Al", "2c", "1/3", "2/3", 0.25], ["C", "2a", 0, 0, 0]], "relaxed_in": "r²SCAN", "starting_structure": "a calculated one from the Materials Project"}, "ground_state": {"method": "r²SCAN", "program": "dft", "energy_above_hull_meV_per_atom": 0, "magnetic_order": "none"}, "notes_on_the_results": {"notes": ["Its heat of solution on C is −0.63 eV, counted from α-rhombohedral B (space group R-3m), so dissolving it gives off heat. That is for the growth of the host that favours the solute most, with a chemical potential, counted from the element at 0 K, of −2.12 eV for C, in equilibrium with solid TiAl from the Materials Project and solid Ti₃AlC from the Materials Project. At saturation the heat on C is 0.99 eV, with chemical potentials, counted from the elements at 0 K, of −1.63 eV for B and −2.12 eV for C, in equilibrium with solid TiAl from the Materials Project and solid TiB from the Materials Project. The higher that is, the less dissolves there. The other elements' sites weren't calculated, and may be cheaper.", "Relaxing moves the nearest atoms: 6 Ti by 0.05 Å outwards on average. By the cell's stress and the host's bulk modulus, each atom of B would swell the crystal by 2.4 Å³, or 18% of a mean atom's volume. No moment was put on the solute.", "Its binding energy with a vacancy of C at 3.06 Å is 0.10 eV, so they attract. There the B moves 0.03 Å towards the empty site. With other neighbours it is 0.00 eV for Ti at 2.10 Å. Each is counted from the solute and the vacancy in cells of their own, with every cell corrected for its strain."]}, "run_times": {"this_property": ["Choice of a supercell: 2 s on 16 vCPUs (Intel Xeon).", "r²SCAN single point, 3 runs (8 atoms, 2,160 k-points): 13 to 14 s each on 4 vCPUs (AMD EPYC), summing to 41 s.", "r²SCAN single point, 10 runs: from 55 s (96 atoms, 18 k-points, spin-polarised) to 6.0 min (95 atoms, 180 k-points) on 16 vCPUs (AMD EPYC), summing to 26 min.", "r²SCAN relaxation in a fixed cell, 10 runs (18 k-points): from 36 s (95 atoms, 4 steps) to 1.7 min (96 atoms, 4 steps) on 16 vCPUs (AMD EPYC), summing to 11 min.", "Together these used 10 vCPU-hours.", "Its runs, timed or not, include those on the perfect crystal, but not any shared ones behind its elements' energies and its competing phases."]}}